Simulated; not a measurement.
{"formula": "ScHf5N5", "space_group": "C2/m", "property": "relaxed structure and formation energy", "method": {"name": "r²SCAN", "program": "dft", "known_error": "On compounds other than oxides and halides in our tests, it missed measured formation enthalpies by 0.06 eV per atom and volumes by 1.6% on average. Its competing phases and elements may have used one too. Put on one zero, their energies agreed within 0.13 meV per atom in nine of ten, but about one magnetic run in fifty ended in another state."}, "notes": ["A learned potential took the relaxation's first steps, and DFT finished it. No distortion of lower symmetry was looked for, except any that an order of spins or orbitals brings, so the crystal may be unstable against one.", "The values with spin–orbit coupling rest on a further run, with no atom moved. All the others leave it out.", "The hull is built from a list of measured and predicted phases of these elements, in the same method. Most of those were relaxed by a learned potential and then loosely by DFT, which in a few left the potential's cell as it was.", "In our tests the cohesive energies of 22 transition metals missed by 0.4 eV per atom on average, and a compound carries its elements' errors in proportion.", "The states at the Fermi level are averaged over about 0.1 eV.", "A label such as Hf1 counts that element's sites, in the structure's order.", "The formation energy is relative to hcp Sc (ferromagnetic in r²SCAN, unlike the real metal; the moments lower it by about 40 meV per atom), hcp Hf and N₂ molecules.", "Our list of phases has no other structure of this formula, so none was compared."], "structure": {"cell": {"a": 10.087, "b": 4.537, "c": 6.366, "beta": 108.67}, "sites": [["Sc", "2a", 0, 0, 0], ["Hf", "2c", 0, 0, 0.5], ["Hf", "4i", 0.3309, 0, 0.1636], ["Hf", "4i", 0.3312, 0, 0.6696], ["N", "2b", 0, 0.5, 0], ["N", "4i", 0.1666, 0, 0.332], ["N", "4i", 0.1693, 0, 0.8365]], "relaxed_in": "r²SCAN", "before_relaxation": {"source": "a calculated one from the Alexandria database", "space_group": "C2/m", "cell": {"a": 10.118, "b": 4.544, "c": 6.399, "beta": 108.64}, "sites": [["Sc", "2a", 0, 0, 0], ["Hf", "2c", 0, 0, 0.5], ["Hf", "4i", 0.3298, 0, 0.1617], ["Hf", "4i", 0.3309, 0, 0.6706], ["N", "2b", 0, 0.5, 0], ["N", "4i", 0.1673, 0, 0.3336], ["N", "4i", 0.169, 0, 0.8352]]}}, "values": {"formation_energy_eV_per_atom": -1.816, "energy_above_hull_meV_per_atom": 32, "cohesive_energy_eV_per_atom": 7.25, "band_gap_eV": 0.0, "states_at_fermi_level_per_eV_per_atom": 0.34, "unenhanced_sommerfeld_coefficient_mJ_per_K2_per_mol_of_atoms": 0.8, "density_g_per_cm3": 12.12, "volume_Å3_per_atom": 12.55, "magnetic_order": "none", "formation_energy_with_spin_orbit_eV_per_atom": -1.814, "band_gap_with_spin_orbit_eV": 0.0, "states_at_fermi_level_with_spin_orbit_per_eV_per_atom": 0.35, "dimensions_of_bonding": 3, "is_polar": false, "nearest_neighbours_Å": {"Hf–N": 2.2, "Sc–N": 2.24}, "neighbours": {"Sc": "6 N (2 at 2.24 and 4 at 2.27 Å) and 12 Hf at 3.16 to 3.21 Å [ScN₆ octahedron]", "Hf1": "4 N (2 at 2.26 and 2 at 2.27 Å), 10 Hf (2 at 3.16, 4 at 3.21 and 4 at 3.22 Å) and 2 Sc at 3.18 Å", "Hf2": "5 N at 2.20 to 2.27 Å, 9 Hf at 3.15 to 3.23 Å and 3 Sc (1 at 3.16 and 2 at 3.21 Å)", "Hf3": "5 N at 2.22 to 2.27 Å, 10 Hf at 3.15 to 3.23 Å and 2 Sc at 3.19 Å", "N1": "4 Hf (2 at 2.24 and 2 at 2.26 Å) and 2 Sc at 2.27 Å", "N2 and N3": "1 Sc at 2.24 to 2.27 Å and 5 Hf at 2.20 to 2.27 Å"}, "lowest_mixture_of_other_formulas": [{"formula": "Hf3N2", "space_group": "R-3m", "share_of_atoms": 0.455, "formation_energy_eV_per_atom": -1.608, "structure_is_from": "the Materials Project"}, {"formula": "ScHfN2", "space_group": "R-3m", "share_of_atoms": 0.364, "formation_energy_eV_per_atom": -2.111, "structure_is_from": "Alexandria"}, {"formula": "HfN", "space_group": "P6_3/mmc", "share_of_atoms": 0.182, "formation_energy_eV_per_atom": -1.918, "structure_is_from": "OQMD"}], "energy_above_that_mixture_meV_per_atom": 32}, "notes_on_the_results": {"notes": ["The HfN in the mixture lies 39 meV per atom below a measured form, which is in space group Fm-3m (COD 1539063).", "The relaxed crystal is itself among the listed phases, one from Alexandria.", "No lower state came from starting with parallel spins."]}, "run_times": {"relaxation_and_ground_state": ["The learned potential PET-MAD, first guess at the structure, which DFT may not use (11 atoms): 17 s on 4 vCPUs (AMD EPYC).", "r²SCAN single point, 2 runs (11 atoms): 15 s (240 k-points, light settings) and 20 s (72 k-points, spin-polarised) on 4 vCPUs (AMD EPYC).", "r²SCAN single point, 3 runs (11 atoms): from 9 s (240 k-points, spin-polarised, light settings) to 14 s (672 k-points) on 16 vCPUs (AMD EPYC), summing to 32 s.", "r²SCAN relaxation, 2 runs (11 atoms): 14 s (288 k-points, 6 steps) and 18 s (672 k-points, 5 steps) on 16 vCPUs (AMD EPYC).", "r²SCAN single point with band energies (11 atoms, 288 k-points, bands at 463 k-points): 21 s on 16 vCPUs (AMD EPYC).", "r²SCAN single point with density of states (11 atoms, 135 k-points, 1,080-point k-mesh for the density of states): 13 s on 16 vCPUs (AMD EPYC).", "r²SCAN+SOC single point with density of states (11 atoms, 135 k-points, 1,080-point k-mesh for the density of states): 44 s on 16 vCPUs (AMD EPYC).", "Together these used 41 vCPU-minutes."]}}